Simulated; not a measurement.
{"step": "CH3O* → CH3* + O*", "face": "Ni₂Al₃(10-11)", "about": "Part of a network of reactions for the thermal atomic layer deposition of Ni2Al3 on itself. The slab was cut from the crystal at rev-vdW-DF2's lattice (a = 4.023, c = 4.895 Å), and is 8.5 Å thick, with its lowest 56% of atoms held and Al outermost. In rev-vdW-DF2 it had the lowest surface energy of 27 endings of 9 low-index faces that aren't polar, each in its smallest cell, at chemical potentials midway between those of the film's equilibria with its two neighbouring solids. In rev-vdW-DF2's tests of this slab with Cl, CO and an adatom, a finer k-mesh than the energies' moved an energy of adsorption by up to 0.01 eV (0.9%), a wider cell (where the site was the same) by 0.01 eV (0.9%), and more held layers by 0.04 eV (2.9%), where the percentages are of those energies' mean size.", "method": "Plane-wave PAW DFT in our DFT code. rev-vdW-DF2 made the structures and vibrations, from starts that learned potentials proposed, and r²SCAN+rVV10, optB88-vdW and RPBE are single points on those structures. optB88-vdW is close kin to rev-vdW-DF2, so their agreement shows little, and RPBE has no dispersion, so it binds large fragments too weakly. A star marks what is adsorbed. Each fragment is alone in its cell on a clean face, where a film that grows is crowded and rough. Energies are electronic, with no zero-point energy unless they say so. The slab is Al60Ni30, with its lowest 50 atoms held, in a cell of 1.21 nm² by 25 Å, with a dipole correction. Its k-mesh is 2×2 shifted for structures and 3×3 for energies, which are extrapolated from a Gaussian smearing of 0.2 eV. Each energy had a search for lower electronic states. rev-vdW-DF2's also tested for a magnet, and the other methods have spin only where it found one. Wavenumbers are with the slab held still, so by the reduced mass the stretch of a bond to one of its atoms is too low, by up to about half where that atom is much the lighter. Reactants and products are each at their lowest found, and apart, from runs that aren't among those timed here. Atoms count as bonded within 1.22 times the sum of their covalent radii plus 0.1 Å, and hollows of different stacking aren't told apart.", "search": "The learned potential PET-MAD began 18 scans and 40 guesses with the bonds half made, and refined the lowest, which it also tried at 24 other places. Another learned potential climbed from 32 copies of the lowest tops. DFT tried 3 of the lowest paths, and a lower one may exist. Moves between sites and conformers are taken to be faster than the step. One calculator jumped between all these structures, which is the likely cause of any warning on its trajectory's energy.", "known_errors": ["Against 15 barriers of small molecules on Ru, Rh, Ir and NiAl, derived from measurements (three are those of functionals that match molecular beams, one of them RPBE), the mean absolute error was 0.41 eV (46% of the mean size) in rev-vdW-DF2, 0.50 (55%) in r²SCAN+rVV10, 0.35 (39%) in optB88-vdW and 0.16 (18%) in RPBE. On average rev-vdW-DF2 put the 7 from the gas 0.56 eV (77%) too low, the 5 splittings on the surface 0.29 eV (31%) too low and the 3 recombinations 0.28 eV (22%) too high. In rev-vdW-DF2, 29 differences between them of over 0.2 eV (0.87 on average) were 58% off, and 86% had the right sign. So rev-vdW-DF2 missed our pass mark (0.2 eV and 25%, with differences under 50% off and 85% right in sign). RPBE met it. Trends between faces are barely tested. No measured case had a halogen, a precursor or a large ligand, or was on Mo or a silicide.", "A random 162 steps were searched again on PET-MAD alone, about three times as hard and from another seed. In rev-vdW-DF2 its top was over 0.1 eV lower (about 14% of a typical barrier) in 24, and that much higher in 11. Only 10 of the lower ones were converged saddles that lead to the products, and those were at most 0.5 eV lower.", "As a test of the program alone, VASP made r²SCAN+rVV10 single points on the same structures for 1099 steps of smaller fragments without spin. Its barriers differed from our DFT code's by a mean 0.004 eV (0.6% of their mean size), and by at most 0.03."], "outcome": "The top is a saddle that was converged on DFT's forces, with a negative curvature along its mode. DFT relaxations from its two sides gave the structures before and after it. Those could stop at 0.05 eV/Å, so either may be a shelf and no true minimum.", "top_above_the_reactants_eV": {"rev-vdW-DF2": 1.6, "r²SCAN+rVV10": 1.66, "optB88-vdW": 1.56, "RPBE": 1.69, "range": "0.13 eV, 8% of their mean size (0.10 eV without RPBE)"}, "reaction_energy_eV": {"rev-vdW-DF2": -1.54, "r²SCAN+rVV10": -1.68, "optB88-vdW": -1.63, "RPBE": -1.45, "range": "0.23 eV, 15% of their mean size (0.14 eV without RPBE)", "signs": "agree"}, "rates": {"about": "By transition-state theory, at kT/h over the highest in free energy of the top and the two sides, with no tunnelling, diffusion or count of equivalent paths. Where two fragments meet, a constant is per site, and is to be multiplied by both coverages. The adsorbate's atoms vibrate harmonically on a rigid slab, with imaginary modes and those under 50 cm⁻¹ raised to that, which understates the entropy of what is loosely bound.", "°C": [200, 300, 400], "forward": {"rev-vdW-DF2_zero_point_change_to_the_top_eV": -0.13, "rev-vdW-DF2_prefactor_over_the_top_at_300_°C_per_s": "4.1e+13", "log10_rate_constant_per_s": {"rev-vdW-DF2": [-2.2, 0.7, 2.7], "r²SCAN+rVV10": [-2.8, 0.1, 2.2], "optB88-vdW": [-1.8, 1.0, 3.0], "RPBE": [-3.1, -0.1, 2.0], "range": [1.3, 1.1, 1.0], "range_without_RPBE": [1.0, 0.9, 0.8]}}, "backward": {"rev-vdW-DF2_zero_point_change_to_the_top_eV": -0.03, "rev-vdW-DF2_prefactor_over_the_top_at_300_°C_per_s": "2.7e+13", "log10_rate_constant_per_s": {"rev-vdW-DF2": [-19.8, -13.9, -9.8], "r²SCAN+rVV10": [-21.8, -15.6, -11.3], "optB88-vdW": [-20.3, -14.3, -10.2], "RPBE": [-19.8, -13.9, -9.8], "range": [2.0, 1.7, 1.5], "range_without_RPBE": [2.0, 1.7, 1.5]}}}, "in_rev-vdW-DF2": {"apart": {"CH3O*": "O to 2 Al", "CH3*": "C to 1 Al", "O*": "O to 3 Al"}, "along_the_path": {"before": {"eV_against_the_top_on_the_structures_mesh": -1.2, "parting_C1–O5_Å": 1.44, "bonded": "O to 2 Al"}, "top": {"eV_against_the_top_on_the_structures_mesh": 0.0, "parting_C1–O5_Å": 1.95, "bonded": "O to 3 Al"}, "after": {"eV_against_the_top_on_the_structures_mesh": -3.01, "parting_C1–O5_Å": 4.49, "bonded": "C to 1 Al; O to 3 Al"}}, "at_the_top": {"bonds_to_the_slab_Å": {"O5–Al(s)": [1.94, 1.94, 1.97]}, "own_bonds_Å": {"C1–H2": 1.09, "C1–H3": 1.09, "C1–H4": 1.09}, "bader_charge_e": -1.42, "bader_charges_e": {"C1": 0.04, "H2": 0.05, "H3": 0.05, "H4": 0.05, "O5": -1.59}, "work_function_eV": {"clean": 3.87, "with_it": 3.63}, "moment_of_the_cell_μB": 0.39, "largest_move_of_a_slab_atom_Å": 0.43, "wavenumbers_cm-1": "626i 63 73 90 239 328 338 685 689 968 1372 1376 3006 3167 3169", "structure_Å": "C1 0.00 0.00 2.80; H2 -0.97 -0.45 3.01; H3 0.10 1.06 3.01; H4 0.88 -0.62 2.95; O5 -0.07 0.05 0.86; Al(s) -1.54 0.94 -0.03; Al(s) 1.22 1.18 -0.11; Al(s) -0.45 -1.60 -0.11"}}, "run_times": ["a search for a fragment's poses with the learned potential PET-MAD (95 atoms): 315 s on 16 vCPUs (Intel Xeon).", "a search for a step's saddles with the learned potential PET-MAD (95 atoms): 1,369 s on 16 vCPUs (Intel Xeon).", "rev-vdW-DF2 search for a saddle and its ends in our DFT code, with the learned potential PET-MAD choosing the steps, 2 runs (95 atoms): 1,269 to 1,323 s each on 16 vCPUs (AMD EPYC).", "rev-vdW-DF2 relaxation of a slab in our DFT code (90 atoms): 31 s on 16 vCPUs (AMD EPYC).", "rev-vdW-DF2 single point on a slab in our DFT code, with a search for lower electronic states, 4 runs (90 to 95 atoms): 43 to 650 s each on 16 vCPUs (Intel Xeon).", "r²SCAN+rVV10 single point on a slab in our DFT code, with a search for lower electronic states, 3 runs (90 to 95 atoms): 135 to 3,540 s each on 16 vCPUs (AMD EPYC, Intel Xeon).", "optB88-vdW single point on a slab in our DFT code, with a search for lower electronic states, 3 runs (90 to 95 atoms): 32 to 205 s each on 16 vCPUs (AMD EPYC).", "RPBE single point on a slab in our DFT code, with a search for lower electronic states, 3 runs (90 to 95 atoms): 42 to 206 s each on 16 vCPUs (AMD EPYC).", "searches for saddles and their ends with a learned potential, and not DFT (95 atoms): 27 s on one shared H100.", "rev-vdW-DF2 force constants of an adsorbate by finite differences in our DFT code, 2 runs (95 atoms): 707 to 1,386 s each on 16 vCPUs (Intel Xeon)."]}